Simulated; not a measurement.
{"formula": "YNi2P2", "space_group": "I4/mmm", "property": "electric field gradients and quadrupole couplings", "method": {"name": "r²SCAN", "program": "our DFT code", "known_error": "In our tests on 74 crystals, 83 quadrupole couplings of various elements lay typically 10% from the measured ones, and within 25% four times in five, though small ones can be far off."}, "notes": ["The gradients are for atoms at rest. Vzz is the tensor's principal value of largest size. A coupling is the size of eQVzz/h, for the isotope's tabulated quadrupole moment Q (Stone, IAEA, INDC(NDS)-0833, 2021).", "The gradient at Ni is less sure than the known error says. In our repeats of gradients over 0.3 × 10²¹ V/m² that passed our other checks, our DFT code's and VASP's sizes differed by over a quarter at 17 of 48 sites of Ni and 12 of 44 of Ir, against 4% of all others."], "caution": "Some of these results are doubtful; see the notes after them.", "structure": {"cell": {"a": 3.864, "c": 9.327}, "sites": [["Y", "2a", 0, 0, 0], ["Ni", "4d", 0, 0.5, 0.25], ["P", "4e", 0, 0, 0.3757]], "relaxed_in": "r²SCAN", "starting_structure": "a calculated one from the Materials Project"}, "values": {"sites": {"Y": {"Vzz_1e21_V_per_m2": -1.67, "asymmetry": 0.0}, "Ni": {"Vzz_1e21_V_per_m2": 1.24, "asymmetry": 0.0, "Vzz_axis": "along c", "isotope": "61Ni", "quadrupole_coupling_size_MHz": 4.84, "highest_NQR_line_MHz": 2.42}, "P": {"Vzz_1e21_V_per_m2": 6.36, "asymmetry": 0.0}}}, "ground_state": {"method": "r²SCAN", "program": "our DFT code", "energy_above_hull_meV_per_atom": 0, "magnetic_order": "none"}, "notes_on_the_results": {"notes": ["By Löwdin's projections, Ni's d orbitals hold 8.94 electrons, and dxy + dx²−y² − (dxz + dyz)/2 − dz² is +0.06, with z along the axis of Vzz. These counts move charge from anions to cations, so they compare only between sites with like neighbours, and to about 0.03 electron. A positive imbalance makes Vzz more positive, but uneven p orbitals, which aren't counted, often outweigh it.", "At Y and P, a coarser mesh of k-points may change the gradient by up to a quarter, or by 0.04 × 10²¹ V/m² where it is small."]}, "run_times": {"this_property": ["Our DFT code, r²SCAN single point with electric field gradients, 2 runs (5 atoms): 8 s (3,087 k-points) and 12 s (5,400 k-points) on 4 vCPUs (AMD EPYC).", "Our DFT code, r²SCAN single point (5 atoms, 1,600 k-points): 15 s on 4 vCPUs (Intel Xeon).", "Together these used 2.3 vCPU-minutes."]}}